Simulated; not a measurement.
{"formula": "(VO)2(SeO3)2·5H2O", "space_group": "C2/c", "property": "altermagnetism and spin splitting", "method": {"name": "r²SCAN+U+rVV10 (U = 1 eV on V)", "program": "dft", "known_error": "Its classing of a given order agreed with a second analysis for all 137 antiferromagnets in our tests, and r²SCAN overstated the largest splitting by 40% in the one metal that we set against photoemission (Yang et al., arXiv:2405.12575)."}, "notes": ["These values belong to the calculated collinear order, which may well not be the real one, and another order would have others.", "In the calculated order, spins are opposed in all of the V–V pairs at 5.06 Å and in none at 5.15 Å. The real crystal's pattern can be another.", "The remaining notes are on the crystal's structure and ground state.", "r²SCAN+U+rVV10 can choose the wrong magnetic order, or give one to a crystal that really has none.", "A U can give moments to a compound with one d electron that really has none, as it does the metal SrVO₃, and VO₂, whose ions really pair."], "structure": {"cell": {"a": 18.486, "b": 6.236, "c": 10.374, "beta": 115.77}, "sites": [["V", "8f", 0.1359, 0.1972, 0.1031], ["H", "8f", 0.0157, 0.3369, 0.8765], ["H", "8f", 0.0285, 0.1891, 0.5536], ["H", "8f", 0.0453, 0.3926, 0.2631], ["H", "8f", 0.1357, 0.0177, 0.8495], ["H", "8f", 0.1882, 0.2261, 0.8767], ["Se", "8f", 0.2004, 0.2912, 0.6093], ["O", "4e", 0, 0.4862, 0.25], ["O", "8f", 0.0232, 0.2138, 0.9423], ["O", "8f", 0.1177, 0.232, 0.2413], ["O", "8f", 0.1239, 0.1205, 0.5924], ["O", "8f", 0.1435, 0.4895, 0.0422], ["O", "8f", 0.1652, 0.1253, 0.9214], ["O", "8f", 0.2442, 0.342, 0.7907]], "relaxed_in": "r²SCAN+U+rVV10 (U = 1 eV on V)", "starting_structure": "a measured one from the Crystallography Open Database"}, "values": {"is_altermagnet": true, "largest_spin_moment_within_a_sphere_μB": 0.72, "wave_type": "d", "mean_splitting_in_the_top_1_eV_of_filled_states_eV": 0.006, "mean_splitting_in_the_bottom_1_eV_of_empty_states_eV": 0.01, "largest_splitting_in_those_filled_states_eV": 0.029, "is_clearly_below_other_sorts_of_order": false, "best_other_order_less_best_altermagnet_meV_per_magnetic_atom": null}, "ground_state": {"method": "r²SCAN+U+rVV10", "program": "dft", "energy_above_hull_meV_per_atom": 0, "magnetic_order": "antiferromagnetic"}, "notes_on_the_results": {"notes": ["It is an altermagnet, of d-wave type. No translation or inversion takes one spin's atoms to the other's, but a twofold rotation does. So the two spins' bands are split, with a sign that changes across two surfaces through Γ. Of the orders that were searched, the best that isn't an altermagnet came out no higher than it. That compares the best order of each sort on the structure and k-points of the search's rougher runs, and so leaves out what each gains by relaxing. An order that alternates from cell to cell is no altermagnet. For each of the 5 distinct ways to double the cell, the one that is most like this order was also run, with no atom moved from this order's own relaxed structure. The lowest of those, which alternates across the (2 0 −1) planes, lies within 0.5 meV per V of it, which is too close to rank.", "The splittings leave out spin–orbit coupling, and are between each band and the same band of the other spin at its k-point. A mean splitting is over a mesh of 251 k-points that is skewed to keep off the planes where symmetry allows no splitting. The largest splitting found in the top 1 eV of the filled states is 0.029 eV, between −0.09 and −0.06 eV from the valence top, at the zone-boundary point k = (0.5, 0.5, −0.5). Bands are paired in order of energy, which understates a splitting where they cross. Here k is in the reciprocal axes of the conventional cell."]}, "run_times": {"this_property": ["r²SCAN+U+rVV10 single point with band energies (54 atoms, 72 k-points, bands at 125 k-points, spin-polarised): 3.5 min on 16 vCPUs (Intel Xeon).", "r²SCAN+U+rVV10 single point, 6 runs (spin-polarised): from 60 s to 89 s (both of those: 108 atoms, 24 k-points) on 16 vCPUs (Intel Xeon), summing to 7.0 min.", "Together these used 2.8 vCPU-hours."]}}